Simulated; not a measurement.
{"formula": "BaLaMnH6", "space_group": "F-43m", "property": "orbital make-up of the electronic states", "method": {"name": "r²SCAN, with Löwdin's projections of the states", "program": "our DFT code", "known_error": "In our tests on 61 crystals, our DFT code and VASP agreed within 0.05 eV on a centre and 1 point on a share nine times in ten, but another choice of orbitals often changes a share by 10 to 60% of itself, and typically moves a centre by 0.1 eV, or by 0.3 for an early metal's d and 0.7 for a metal's p."}, "notes": ["Our DFT code projects the states on free atoms' orbitals, made orthogonal by Löwdin's method, and our own script averages over energy, so counts and shares are approximate.", "A shell's centre is the mean energy of the middle 80% of its filled states, over all its element's atoms, and its marks are the means around their 10% and 90% points. Its count includes its share of the bonds, so a formally empty shell has one too.", "Energies are from the valence-band top, and states are counted down to −12 eV, or −17 for Ba 5p and La 5d. A shell may have gaps between its marks, so its centre is a mean and needn't be a level. Weight in a distant band can pull a mark far out, and the centre too.", "The shares of the highest filled and the lowest empty state are means over any states that are degenerate with them. Those within 0.3 eV can differ, since a flatter band nearby can outweigh that state.", "The rest of the states lies in shells that aren't named, such as most elements' outer s, or in no orbital, as between the atoms. Most metals' empty p shells aren't projected on, so their neighbours' counts and shares take in part of that weight.", "The empty d shell of Ba is projected on for the shares, and not for the counts.", "The d shells of Ba and La are wide enough to take in part of the neighbours' states, so their weight in the filled states can be too high.", "The f shell of La is empty in the free atom, so its count is mixed in from other states, and its weight in the filled states depends much on the projection.", "r²SCAN puts the empty f levels of La too low, so their share of the lowest empty states can be too high.", "These states are calculated without spin–orbit coupling, which would split Ba 5p."], "values": {"filled_shells": {"Ba 5p": {"electrons_per_atom": 5.9, "centre_eV": -13.09, "lower_mark_eV": -13.2, "upper_mark_eV": -11.1}, "La 5d": {"electrons_per_atom": 1.8, "centre_eV": -3.5, "lower_mark_eV": -6.7, "upper_mark_eV": -0.3}, "La 4f": {"electrons_per_atom": 0.2, "centre_eV": -2.21, "lower_mark_eV": -4.2, "upper_mark_eV": -0.3}, "Mn 3d": {"electrons_per_atom": 6.2, "centre_eV": -0.78, "lower_mark_eV": -4.1, "upper_mark_eV": -0.1}, "H 1s": {"electrons_per_atom": 1.3, "centre_eV": -4.09, "lower_mark_eV": -5.7, "upper_mark_eV": -3.3}}, "shares_within_0.3_eV_of_the_valence_band_top_percent": {"Mn 3d": 86, "La 5d": 5, "Ba 5d": 3, "H 1s": 1, "La 4f": 1, "the rest": 3}, "shares_within_0.3_eV_of_the_conduction_band_bottom_percent": {"La 5d": 59, "Ba 5d": 32, "Mn 3d": 5, "La 4f": 3, "the rest": 1}, "shares_of_the_highest_filled_state_percent": {"Mn 3d": 94, "Ba 5d": 2, "La 5d": 2, "the rest": 3}, "shares_of_the_lowest_empty_state_percent": {"La 5d": 64, "Ba 5d": 36}}, "structure": {"cell": {"a": 7.58}, "sites": [["Ba", "4a", 0, 0, 0], ["La", "4b", 0.5, 0.5, 0.5], ["Mn", "4c", 0.25, 0.25, 0.25], ["H", "24g", 0.0266, 0.25, 0.25]], "relaxed_in": "r²SCAN", "starting_structure": "a calculated one, made by putting other elements into a structure from the Materials Project or the Crystallography Open Database and relaxing it with the learned potential PET-OMat"}, "ground_state": {"method": "r²SCAN", "program": "our DFT code", "energy_above_hull_meV_per_atom": 48, "magnetic_order": "none"}, "notes_on_the_results": {"notes": ["The highest energy at which Ba 5p holds most of the states is −12.94 eV, and the next band begins 5.45 eV above that.", "The remaining notes are on the crystal's structure and ground state.", "At its size, the gap in r²SCAN is typically 20 to 40% too narrow, by our tests, and can be under half the real one."]}, "run_times": {"this_property": ["Our DFT code, r²SCAN single point with density of states, 2 runs (9 atoms, 7×7×7 k-mesh, 13×13×13 k-mesh for the density of states): 29 s each on 4 vCPUs (Intel Xeon).", "Of these, the runs added for the analysis of the shells (methods run: r²SCAN) used 1.9 vCPU-minutes.", "Of these, the runs added for the analysis of the band edges (methods run: r²SCAN) used 1.9 vCPU-minutes.", "A calculation may also rest on runs that weren't added for it."]}}